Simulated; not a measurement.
{"series": "Selective deposition: each precursor, with no inhibitor, on two surfaces. The first is bare Ru(0001), and the second is GaN(0001), with OH on three in four of the top Ga atoms and H₂O on the rest", "what_changes": "the precursor", "about": "These values are gathered from the members' own records, and the series may have further members that aren't given here. A pair of members is compared in the methods that have both. The methods disagree on it if two put it in opposite orders, each by more than any stated margin, and it's otherwise too close to tell if one is within that margin. Signs are counted likewise. A percentage is null where the mean size is within the margin. Agreement between methods doesn't show that they're right.", "quantities": [{"quantity": "the precursor's binding energy on the first clean surface less that on the second, in eV, which is negative where the first binds it more strongly", "methods_and_checks": ["Plane-wave PAW DFT, on periodic slabs. Learned potentials quenched any glass and proposed the poses and paths, and r²SCAN+rVV10 refined the lowest, so it gives the structures, bond lengths and charges. The other functionals' energies are single points on those structures, with hybrids only where the slab has a gap. A lower pose or path may exist, and only a few sorts of first reaction were searched. This method's transition states missed our check against measurements: r²SCAN+rVV10 put 18 of 19, mostly of small molecules on silicon and metals, lower against the gas than experiments do, and was off by 0.38 eV on average (76% of their mean size, or 3.7 decades in a rate at 250 °C), and rev-vdW-DF2 by 0.30 eV (59%). A second check judged r²SCAN+rVV10's mean errors by pass marks that we fixed beforehand. Its measurements are mostly of small molecules, and its desorptions mostly of weakly bound ones, near 200 K. The 55 free-energy barriers to desorption from metals were 22% off, mostly too high, which passes, but is no better than guessing one value for all (rev-vdW-DF2 was 30% off, mostly too low, and misses). Without Au and Ag r²SCAN+rVV10's error is 32%, which would miss. The 31 on bare oxides and graphite were 18% off, which passes (rev-vdW-DF2 was 29% off, and misses). The 20 prefactors of desorption were 1.5 decades off, mostly too high, which only just passes, but is no better than guessing one value for all. The 16 free-energy barriers to a first reaction on metals were 26% off, mostly too low, which misses (rev-vdW-DF2 was 26% off, mostly too low, and misses). The 14 free-energy barriers to a layer's decomposition on metals were 51% off, mostly too high, which misses, and is no better than guessing one value for all (rev-vdW-DF2 was 50% off, and misses). The worst was four times too high, in a perfect layer that left its fragments no free site, and 3 more layers gave no value. The 10 chances that a precursor reacts at a collision were 4.2 decades off, too high in 8, which misses, and is no better than guessing one value for all (rev-vdW-DF2 was 4.0 decades off, too high in 8, and misses). About half of those references are our estimates from the dose that saturates a face, whereas the calculation is for its best site. The 12 chances that H₂ or CH₄ reacts at a collision with a metal were 1.6 decades off, too high in 12, which passes (rev-vdW-DF2 was 1.0 decades off, too high in 10, and passes). The 43 full layers' densities were 27% off, which misses. On metals the outcome was right for 42 of 43 molecules that react on heating, and 18 of 27 that leave whole, which misses. Another 5 of its slowest cases hadn't ended. No rate was checked for a precursor of Mo, Ru or Hf, on a native oxide, or for any precursor on a layer. These are calculated steps on ideal slabs, and no forecast of whether or where a film grows, even where the methods agree. A rule that we built on such steps called 22 of 50 published cases of selective deposition rightly (44%), where always saying “no selectivity” gets 25."], "members": [{"member": "Ru(EtCp)₂ [bis(ethylcyclopentadienyl)ruthenium]", "note": "Its binding on Ru(0001) has these doubts. The bound molecule comes within 2.3 Å of its periodic image, so its energy includes that contact. The bound molecule has a bond far longer than in the gas (Ru–C, by 114%), so it's only loosely called whole. Its binding, and the barriers that count from it, are those of a molecule that has already opened or partly come apart.", "r²SCAN+rVV10": -2.31, "rev-vdW-DF2": -2.03, "optB88-vdW": -1.63}, {"member": "Ru(tmm)(CO)₃ [tricarbonyl(trimethylenemethane)ruthenium]", "note": "Its binding on Ru(0001) has these doubts. The bound molecule has a bond far longer than in the gas (Ru–C, by 61%), so it's only loosely called whole. Its binding, and the barriers that count from it, are those of a molecule that has already opened or partly come apart.", "r²SCAN+rVV10": -3.64, "rev-vdW-DF2": -3.12, "optB88-vdW": -2.59}, {"member": "RuO₄ [ruthenium tetroxide]", "note": "Its binding on Ru(0001) has these doubts. The search for poses also met a reacted state (RuO₄ → RuO₂* + O* + O*) at about -6.7 eV in r²SCAN+rVV10, below the bound molecule and every product on the surface that is given. No path to it is given, so the molecule may be held more firmly than these values and rates suggest. One of its paths starts from a minimum at about -5.3 eV in r²SCAN+rVV10, which lies below the bound molecule but wasn't counted as whole. A molecule that settles there is held more firmly, and may face higher barriers, than is given.", "r²SCAN+rVV10": -4.3, "rev-vdW-DF2": -3.77, "optB88-vdW": -3.7}], "agreement": {"margin": 0.05, "all methods": {"on_each_member's_sign": {"agree": 3, "disagree": 0}, "on_each_pair's_order": {"agree": 3, "disagree": 0}}, "rev-vdW-DF2 against r²SCAN+rVV10": {"on_each_member's_sign": {"agree": 3, "disagree": 0}, "on_each_pair's_order": {"agree": 3, "disagree": 0}, "mean_difference": 0.443, "mean_absolute_difference_as_percent_of_the_mean_size": 13.0, "mean_absolute_difference_in_changes_between_members_as_percent_of_their_mean_size": 12.6}, "optB88-vdW against r²SCAN+rVV10": {"on_each_member's_sign": {"agree": 3, "disagree": 0}, "on_each_pair's_order": {"agree": 3, "disagree": 0}, "mean_difference": 0.777, "mean_absolute_difference_as_percent_of_the_mean_size": 22.7, "mean_absolute_difference_in_changes_between_members_as_percent_of_their_mean_size": 22.6}}}]}